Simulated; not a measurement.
{"formula": "Ba2GaNbO6", "space_group": "Fm-3m", "property": "point defect", "of": {"defect": "K on Ba's site"}, "method": {"name": "DD-RSH-CAM supercell at one k-point, with the atoms held where r²SCAN left them after a search in PBEsol, and corrected for its size", "program": "VASP 6.6.1, with our DFT code for the band gap and the permittivities, and pydefect 0.10.1 for the correction", "known_error": "Four deep acceptors' levels were 0.4 to 1.2 eV deeper than measured."}, "notes": ["Charges from +1 to −1 were calculated, in a supercell of 60 atoms whose images lie 9.9 Å apart. There, at one mean-value k-point, away from Γ, VASP relaxed nine defect structures with PBEsol, and then, with r²SCAN, the best at each charge that the defect held. A relaxation stops, often at its first step in the second functional, once it is predicted to gain under 4 meV more in the first or 8 meV in the second, and that gain is counted. One that runs out of steps may have up to 50 meV left. The size correction (after Kumagai and Oba) uses a static permittivity of 33.", "VASP then ran DD-RSH-CAM on three of the defect's structures and on the perfect cell, with the atoms held. Those are the states that were stable in r²SCAN or might become so, and the hybrid hasn't tested any other charge. The valence-band top is the perfect cell's highest level, moved by r²SCAN's step from its k-point to the true top, and the gap of 5.8 eV is DD-RSH-CAM's by our DFT code. DD-RSH-CAM's share of exact exchange falls from 100% at short range to 21% at long range, which is the inverse of the crystal's electronic permittivity, and is half way between at 0.3 Å. Where a band edge is made of d levels whose shell isn't full, DD-RSH-CAM's gap can be far too wide: by 1 to 3 eV in the monoxides from MnO to NiO (Liu et al., 2020, J. Phys.: Condens. Matter 32, 015502). In our tests it is 0.7 eV too wide in TiO₂, whose shell is empty, and in LiCoO₂, whose cobalt has no moment, it is 6.5 eV where HSE06 gives 4.2.", "This K has no valence electron left to give once the defect's charge is −1, so at +1 the further holes are on the host's atoms. Only the nearest neighbours are listed, so longer bonds may be left out.", "The remaining notes are on the crystal's structure and ground state.", "In a wide-gap oxide of Ti, V, Nb, Ta, Mo or W, the gap in r²SCAN is typically 0 to 15% below the measured edge of absorption, by our tests."], "caution": "Some of these results are doubtful; see the notes after them.", "values": {"host_band_gap_eV": 5.83, "stable_charges": [1, 0, -1], "transition_levels": [{"charges": "+1/0", "above_valence_band_eV": 1.0, "below_conduction_band_eV": 4.83}, {"charges": "0/-1", "above_valence_band_eV": 1.24, "below_conduction_band_eV": 4.6}]}, "structure": {"cell": {"a": 8.064}, "sites": [["Ba", "8c", 0.25, 0.25, 0.25], ["Ga", "4a", 0, 0, 0], ["Nb", "4b", 0.5, 0.5, 0.5], ["O", "24e", 0.2516, 0, 0]], "relaxed_in": "r²SCAN", "starting_structure": "a calculated one from the Alexandria database"}, "ground_state": {"method": "r²SCAN", "program": "our DFT code", "energy_above_hull_meV_per_atom": 0, "magnetic_order": "none"}, "notes_on_the_results": {"notes": ["As the Fermi level rises through the gap, the defect's charge goes from +1 to 0, then −1. (+1/0) lies 1.00 eV above the valence-band top and 4.83 eV below the conduction-band bottom. (0/−1) lies 1.24 eV above the valence-band top and 4.60 eV below the conduction-band bottom.", "Counting from the valence-band top, the study from r²SCAN's energies, in HSE06's gap of 4.8 eV, has (+1/0) unsettled at 0.05 eV; (0/−1) at 0.51 eV. That puts (0/−1) 4.30 eV below HSE06's conduction-band bottom. That study's energy at a charge of 0 isn't plain r²SCAN's, whose self-interaction tends to spread a carrier. The trapped hole's energy is taken from its orbital, as calculated in the same structure without that carrier.", "At a charge of −1, it has 12 O at 2.88 Å, 4 Nb at 3.45 Å and 4 Ga at 3.48 Å, where Ba had 12 O at 2.85 Å, 4 Ga at 3.49 Å and 4 Nb at 3.49 Å. At a charge of 0, with one unpaired electron and 71% of the atoms' spin on one O, it has 12 O at 2.85 to 2.88 Å, 3 Nb at 3.44 Å and 1 Ga at 3.46 Å, where Ba had 12 O at 2.85 Å, 1 Ga at 3.49 Å and 3 Nb at 3.49 Å. At a charge of +1, it has 11 O at 2.56 to 2.95 Å, where Ba had 12 O at 2.85 Å (of which 1 O is now 3.13 Å away), and 2 O atoms have moved 0.6 to 0.7 Å towards the defect's site, and two O have formed a bond of 1.55 Å.", "At a charge of 0, DD-RSH-CAM leaves a force of 1.2 eV/Å, net of any in the perfect cell, on an atom, so that state might gain up to some tenths of an eV by relaxing. With self-interaction taken out, the study in r²SCAN traps a hole 0.51 eV from the valence-band top, at a charge of 0. Methods can differ by half an eV or more on such a carrier, even on one structure.", "In the study in r²SCAN, the last hole at a charge of +1 is bound hardly more deeply, if at all, than one that traps itself in the perfect crystal, which gains 0.32 eV with its self-interaction avoided. So it may belong or pass to the host, and that charge may not be stable."]}, "run_times": {"this_property": ["Our DFT code, r²SCAN DFPT permittivity and Born charges with their ground state (10 atoms, 4×4×4 k-mesh, further k-points of its own for the field's response): 11 s on 4 vCPUs (AMD EPYC).", "Our DFT code, RPA@r²SCAN dielectric matrix at one q-point with its ground state (10 atoms, 4 k-points, 1,177 empty bands, 150 eV screening cutoff): 5 s on 16 vCPUs (AMD EPYC).", "Our DFT code, DD-RSH-CAM single point (10 atoms, 4×4×4 k-mesh): 13 s on 16 vCPUs (Intel Xeon).", "Our DFT code, DD-RSH-CAM's screened stand-in single point with band energies (10 atoms, 4×4×4 k-mesh, bands at 1 k-point): 14 s on 16 vCPUs (AMD EPYC).", "Our DFT code, r²SCAN single point (10 atoms, 4×4×4 k-mesh): 5 s on 4 vCPUs (Intel Xeon).", "Our DFT code, HSE06 single point with band energies (10 atoms, 4×4×4 k-mesh, bands at 1 k-point): 11 s on 16 vCPUs (AMD EPYC).", "Our DFT code, r²SCAN single point with band energies (10 atoms, 5×5×5 k-mesh, bands at 4 k-points): 5 s on 4 vCPUs (Intel Xeon).", "Our DFT code, r²SCAN DFPT Γ-point phonons, permittivity and Born charges with their ground state (10 atoms, 4×4×4 k-mesh, further k-points of its own for the field's response): 54 s on 4 vCPUs (Intel Xeon).", "pydefect, finite-size charge corrections, 14 runs: 2 to 4 s each on 4 vCPUs (AMD EPYC), summing to 42 s.", "Its runs, timed or not, include those on the perfect crystal, and the semilocal search for the defect's structures."]}}